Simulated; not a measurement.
{"formula": "Y3Co7Al2", "space_group": "R-3m", "property": "plasma frequency and Fermi velocity", "method": {"name": "r²SCAN", "program": "The DFT code and BoltzTraP2 26.3.1", "known_error": "In our tests on 28 metals, its plasma frequencies missed the measured ones by 13% in the median and were mostly too high, most of all in the magnets Fe and FeSn, at 1.7 and 2.6 times the measured."}, "notes": ["BoltzTraP2 interpolated the bands from 170 irreducible k-points. The sums over the Fermi surface are at 300 K, without spin–orbit coupling. The plasma frequency is Drude's, unscreened. All electrons are taken to have one mean free path λ, which isn't calculated. Correlations that make electrons heavier are left out.", "These are the figures of the magnetic order that is given, and can change much with that order.", "The remaining notes are on the crystal's structure and ground state.", "r²SCAN puts the magnetic metals Cr, Fe and Co too low in energy beside many of their compounds, so one that has been made can seem unstable, most of all where that element is among its competing phases.", "r²SCAN can give a metal moments that are too large, or that the real one lacks, and can choose the wrong order."], "structure": {"cell": {"a": 5.171, "c": 23.564}, "sites": [["Y", "3a", 0, 0, 0], ["Y", "6c", 0, 0, 0.1404], ["Co", "3b", 0, 0, 0.5], ["Co", "18h", 0.1641, 0.8359, 0.4167], ["Al", "6c", 0, 0, 0.3314]], "relaxed_in": "r²SCAN", "starting_structure": "a calculated one from the Alexandria database"}, "values": {"plasma_frequency_eV": 1.81, "rms_fermi_velocity_1e5_m_per_s": 1.74, "resistivity_times_mean_free_path_1e-16_ohm_m2": 29.2, "lowest_plasma_frequency_eV": 1.73, "highest_plasma_frequency_eV": 1.98, "resistivity_times_mean_free_path_along_best_axis_1e-16_ohm_m2": 28.8, "resistivity_times_mean_free_path_along_worst_axis_1e-16_ohm_m2": 30.2}, "ground_state": {"method": "r²SCAN", "program": "dft", "energy_above_hull_meV_per_atom": 37, "magnetic_order": "antiferromagnetic"}, "notes_on_the_results": {"notes": ["The plasma frequency is 1.73 eV in the ab plane and 1.98 along c, with a root mean square of 1.81. On their own k-mesh, these sums have 0.63 states per eV and atom at the Fermi level.", "The resistivity times λ is 28.8 × 10⁻¹⁶ Ω m² in the ab plane and 30.2 along c, with a harmonic mean of 29.2."]}, "run_times": {"this_property": ["r²SCAN single point with band energies, 7 runs (24 atoms, 392 k-points, spin-polarised): from 49 s (bands at 30 k-points) to 2.0 min (bands at 160 k-points) on 16 vCPUs (AMD EPYC), summing to 11 min.", "BoltzTraP2, band interpolation and Boltzmann transport, 3 runs (24 atoms, 28 bands): from 4 s (30 irreducible k-points) to 5 s (170 irreducible k-points) on 4 vCPUs (AMD EPYC), summing to 13 s.", "Together these used 3.0 vCPU-hours."]}}